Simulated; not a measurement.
{"formula": "Ba2FeInO6", "space_group": "Fm-3m", "property": "optical response and colour of a metal", "method": {"name": "r²SCAN+U (U = 2.5 eV on Fe)", "program": "dft", "known_error": "In our tests on 21 metals, its reflectance near 633 nm missed the measured one by 4 percentage points in the median, but by 19 to 28 in copper, TiN and AuAl₂, and in an earlier test by 38 in VN."}, "notes": ["The spectrum is that of independent particles, without local fields or spin–orbit coupling. The free electrons' damping isn't calculated, but taken as 0.1 eV. The transitions between bands are smeared by 0.1 eV, and their lifetimes, which would smooth peaks and dips, are left out.", "A reflectance is a flat surface's at normal incidence, and the colour is that of its mirror reflection in daylight. They and ε are means over polarisations. The film is free-standing and has that mean ε, and the sunlight is AM1.5G. The sphere is far smaller than the wavelength, and a value for a range is a mean over photon energy. The dip is the lowest clear local minimum from 390 to 750 nm, and its place is only rough.", "These are the figures of the magnetic order that is given, and can change much with that order. The plasma energy and colour can be far off if the moments are false.", "The lowest plasmon is taken as the first energy at which ε₁ rises through zero with an ε₂ under 2, or under 5 if that zero is sharp.", "The remaining notes are on the crystal's structure and ground state.", "r²SCAN+U can choose the wrong magnetic order, or give one to a crystal that really has none."], "caution": "The crystal's structure or ground state is in some doubt; see the notes after the results.", "values": {"unscreened_plasma_energy_of_free_electrons_eV": 1.88, "lowest_plasmon_eV": null, "interband_onset_eV": null, "reflectance_percent": {"450 nm": 23, "550 nm": 13, "633 nm": 15, "650 nm": 20}, "permittivity_at_633_nm": {"ε1": 0.99, "ε2": 2.5}, "dip_in_reflectance": {"wavelength_nm": 600, "reflectance_percent": 8}, "interband_ε2": {"0.5 eV": 1.7, "0.75 eV": 7.9, "1 eV": 16, "1.25 eV": 11, "1.5 eV": 5.2, "2 eV": 2.1, "3 eV": 6.3, "5 eV": 1.9}, "colour_CIELAB": {"L*": 44, "a*": 1, "b*": -20, "C*": 20}, "sunlight_absorbed_by_an_opaque_piece_percent": 70, "daylight_through_a_10_nm_film_percent": 80, "absorption_of_a_small_sphere_in_water_um2_per_um3": {"400 to 700 nm": 13, "700 to 1350 nm": 14}, "mean_interband_ε2_from_800_to_2500_nm": 9.6}, "structure": {"cell": {"a": 8.113}, "sites": [["Ba", "8c", 0.25, 0.25, 0.25], ["Fe", "4a", 0, 0, 0], ["In", "4b", 0.5, 0.5, 0.5], ["O", "24e", 0.235, 0, 0]], "relaxed_in": "r²SCAN+U (U = 2.5 eV on Fe)", "starting_structure": "a calculated one from the Alexandria database"}, "ground_state": {"method": "r²SCAN+U", "program": "dft", "energy_above_hull_meV_per_atom": 45, "magnetic_order": "ferromagnetic"}, "notes_on_the_results": {"notes": ["The mean ε₁ first rises through zero at 0.48 eV, but with an ε₂ of 4.6 that is too damped to count as a plasmon. With such a loss a zero counts only if its width is under a fifth of its energy, and this one's width is 0.12 eV, which depends on the assumed damping. The mean ε has no plasmon up to 24 eV.", "Up to 8 eV, the mean ε₂ of the transitions between bands has local peaks of 18 at 1.1 eV, 7.1 at 3.2 eV and 2.4 at 5.5 eV. It is already over 1 at 0.3 eV, the lowest energy that is looked at, so no onset is given. But it falls under 1 higher up. Counting only energies below 5 eV, it stays there longest from 4.30 eV, and that stretch ends at 4.76 eV.", "Between 0.5 and 5 eV, a small sphere of it in water absorbs with its most prominent peak at 3.80 eV, where its cross-section for each volume is 64 μm² per μm³ and ε is −0.35 + 3.5i. The sphere's plasmon needs ε₁ near −3.5 and a small ε₂.", "The remaining notes are on the crystal's structure and ground state.", "The crystal comes out as a metal with its U, which suits insulators: a U favours moments, and an order of charges or orbitals that would open a gap can be missed."]}, "run_times": {"this_property": ["r²SCAN+U single point with independent-particle optics (10 atoms, 1,024 k-points, 103 bands, k·p interpolation between the k-points, spin-polarised): 86 s on 4 vCPUs (AMD EPYC)."]}}